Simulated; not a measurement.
{"material": "amorphous SiO₂/largely crystalline HfO₂ with an oxide layer of 50% Ge and 50% Zr", "family": "dipole layers between amorphous silica and largely crystalline hafnia", "design": {"dopant": "Ge", "codopant": "Zr", "share": 50}, "added_cations_1e14_per_cm2": {"Ge": 3.63, "Zr": 3.63}, "method": "Learned potentials made this structure. NEP89 quenched the two films, and PET-MAD relaxed them, and then, with every mass set to 25 u, melted the middle of the stack at 5000 K, held it at 3200 K for 4.5 ps, cooled it to 1400 K in 9 ps and then to 100 K, and relaxed it. r²SCAN at 500 eV (PAW, Γ point, dipole correction) then relaxed it for up to 12 steps, towards 0.12 eV/Å. Atoms tagged 0 stayed where the potentials put them, and those tagged 2 moved as one body. The undoped stacks' and crystalline oxides' values were calculated beforehand in the DFT code, with the same PAW files. A threshold shift is the vacuum step of a blank, which is the same stack with a layer of HfO₂, less this stack's.", "check_against_measurements": "This method missed its check: for six elements, differences between mean shifts were 0.32 V off, where 0.25 was allowed and predicting no change gives 0.44. That supports a large change's direction, and not its size. The other quantities are unchecked. No measured shift was compared for Ge. No measured shift was compared for Zr.", "limits": "There is no silicon channel, gate metal or fixed charge, and the layer was put at the interface by hand. The potentials have no explicit long-range electrostatics. PET-MAD's energies favour large dipoles more than r²SCAN's do, so it probably exaggerates differences between layers. The slab's free faces can set its gap. The melt's height is fixed by an assumed volume for each oxide, which the added thickness mostly repeats.", "note": "This is one small glass. Its step scatters from glass to glass by 0.6 to 1.2 V, depending on the layer, so only the mean of many is a prediction. A state's shares are as the DFT code divides it among the atoms, and another division would give other shares.", "zero_of_the_shifts": "The blank only adds HfO₂ to HfO₂, which should shift nothing, yet its vacuum step lies 0.26 ± 0.05 V from that of the stack with no layer, for an unknown cause. So the zero of these shifts is unsure by about that much, and those from the blank were mostly more negative than the measured ones. This layer's mean shift is negative from the blank and positive from the stack with no layer, so the calculation doesn't show which way it moves a threshold.", "threshold_shift_of_all_cells_V": {"mean": -0.046, "standard_error": 0.062, "cells": 127, "mean_from_the_stack_with_no_layer": 0.218}, "r2SCAN": {"vacuum_step_hafnia_less_silica_eV": -1.523, "slab_gap_eV": 4.408, "highest_filled_state_shares": {"O": 0.95, "Si": 0.0, "Hf": 0.04, "Zr": 0.0, "Ge": 0.0}, "lowest_empty_state_shares": {"O": 0.46, "Si": 0.01, "Hf": 0.32, "Zr": 0.13, "Ge": 0.08}, "threshold_shift_V": 0.095, "largest_force_left_eV_per_angstrom": 0.117, "dopants": {"Ge": {"effective_coordination_number": 4.13, "oxygen_bond_angstrom": 1.772, "share_of_its_oxygens_on_Si": 0.19, "share_of_its_oxygens_on_Hf": 0.69}, "Zr": {"effective_coordination_number": 5.29, "oxygen_bond_angstrom": 2.077, "share_of_its_oxygens_on_Si": 0.38, "share_of_its_oxygens_on_Hf": 0.71}}, "Si_O_Si_bridges": 43, "oxygens_on_one_Si": 10, "O_O_bonds": 0}, "structure_from_the_learned_potentials": {"cell_angstrom": [10.5, 10.5, 29.0], "elements": "O Si Si Si O O O Si O O O Si Si O Si O Si Si Si O Si O O Si O O O Si Si O O O O O Si O O Si O O Si O O O O Si O O Si O O O O Si O Si O O O Si Si O O Si O O O O O O O O O O O O O O O Hf O O O Hf O O O Hf O O Hf O Hf O O O O Hf O O O Hf O O Hf O O Hf Hf Hf O O O Hf O Hf O O O O O Hf Hf Hf Hf O O O Hf Hf O O Hf O O O Hf Hf Hf O Hf O O O Zr O O Ge O Ge O Zr O O Ge O O O O Ge O Zr O Zr O O O O", "tags": "001111000001101110010001101001100011101001111100110101001111100011011110122121111112121212212111211222211221211221212212121221111222122211212221111111111111111111111111", "positions_angstrom": [[3.377, 3.662, 5.814], [4.443, 4.417, 6.798], [6.952, 6.331, 8.959], [4.084, 1.048, 12.259], [1.55, 4.289, 16.684], [6.718, 7.083, 12.163], [4.053, 10.207, 8.263], [3.452, 9.07, 7.26], [10.32, 10.194, 5.628], [0.429, 7.787, 6.911], [9.6, 4.135, 7.126], [2.093, 9.484, 12.908], [4.882, 10.348, 9.691], [0.727, 4.237, 5.17], [4.592, 3.944, 12.649], [4.21, 1.017, 10.652], [0.463, 7.597, 11.24], [1.226, 7.245, 8.259], [0.24, 4.218, 8.244], [3.253, 4.855, 12.793], [5.361, 7.169, 6.742], [0.87, 9.965, 8.083], [9.397, 2.346, 5.137], [7.974, 7.666, 11.358], [0.685, 1.418, 9.933], [4.699, 8.564, 6.356], [8.036, 1.226, 11.646], [9.644, 3.925, 5.539], [10.428, 0.563, 8.758], [1.056, 8.988, 11.798], [9.078, 10.478, 9.477], [4.219, 6.012, 6.675], [7.773, 5.666, 7.77], [6.551, 6.678, 5.75], [0.407, 2.821, 10.731], [4.801, 3.627, 11.066], [10.121, 3.753, 9.645], [0.819, 9.331, 6.582], [5.208, 0.1, 13.015], [2.749, 7.837, 8.098], [1.814, 3.294, 6.017], [8.024, 7.067, 9.868], [4.359, 2.396, 13.194], [2.603, 0.514, 12.658], [5.775, 4.744, 13.399], [2.348, 5.117, 11.461], [6.019, 4.172, 6.405], [0.948, 5.666, 8.356], [7.801, 0.126, 10.475], [6.457, 0.324, 9.561], [9.992, 1.498, 7.504], [9.478, 7.461, 11.888], [1.41, 1.772, 5.606], [4.57, 4.596, 9.775], [2.364, 9.515, 6.132], [7.235, 5.285, 6.26], [1.256, 6.259, 11.704], [1.76, 3.649, 11.067], [0.539, 7.763, 9.64], [9.029, 1.711, 12.882], [6.273, 5.984, 14.322], [4.112, 3.984, 8.323], [5.928, 7.349, 8.27], [10.37, 1.303, 5.923], [6.036, 5.253, 9.704], [10.074, 2.695, 12.092], [1.483, 3.366, 7.615], [7.569, 9.254, 11.344], [4.84, 8.989, 10.565], [8.249, 2.455, 14.087], [3.366, 5.586, 10.265], [8.346, 4.826, 5.144], [3.558, 8.715, 17.73], [3.423, 5.289, 22.046], [10.422, 0.038, 22.042], [10.45, 5.05, 18.937], [6.921, 7.816, 21.855], [5.227, 1.662, 20.102], [7.607, 1.007, 17.971], [3.387, 7.75, 19.627], [6.582, 5.821, 18.456], [1.806, 6.503, 20.178], [2.988, 7.066, 15.472], [10.423, 3.815, 23.431], [5.607, 7.482, 14.294], [8.671, 2.521, 23.803], [1.133, 7.097, 17.783], [1.672, 1.152, 22.325], [5.747, 2.858, 15.806], [5.171, 7.774, 23.811], [3.423, 3.813, 23.428], [6.614, 8.528, 17.718], [5.174, 1.15, 22.325], [8.901, 6.598, 17.125], [3.784, 3.618, 18.282], [0.141, 6.825, 14.933], [3.421, 2.562, 21.842], [8.145, 9.748, 17.07], [3.806, 6.242, 18.041], [1.676, 4.961, 23.862], [3.422, 0.035, 22.039], [8.672, 6.407, 22.342], [1.671, 2.521, 23.796], [8.51, 3.765, 19.892], [2.056, 5.172, 18.366], [8.672, 10.218, 23.859], [10.423, 5.291, 22.05], [6.673, 7.554, 19.529], [10.421, 9.07, 23.438], [0.84, 0.046, 18.651], [5.049, 6.713, 20.282], [5.172, 2.52, 23.797], [10.415, 2.566, 21.844], [8.492, 5.03, 18.256], [5.173, 4.96, 23.861], [0.036, 7.51, 19.465], [10.413, 7.818, 21.856], [8.67, 7.775, 23.817], [7.042, 3.463, 17.893], [6.921, 2.564, 21.843], [5.592, 5.728, 15.844], [8.672, 1.154, 22.328], [7.232, 2.15, 19.593], [5.174, 6.402, 22.339], [6.924, 3.813, 23.43], [9.637, 9.227, 18.57], [2.916, 0.626, 18.635], [1.007, 9.982, 16.707], [4.639, 7.688, 16.213], [3.422, 9.069, 23.434], [6.924, 5.289, 22.047], [1.673, 10.216, 23.856], [10.456, 3.068, 19.9], [5.171, 10.216, 23.857], [1.67, 7.774, 23.809], [8.674, 4.962, 23.863], [5.136, 0.816, 15.239], [3.28, 2.308, 19.741], [6.922, 9.068, 23.437], [1.397, 1.379, 20.274], [1.672, 6.404, 22.339], [6.923, 0.036, 22.042], [3.42, 7.814, 21.854], [8.588, 6.81, 19.962], [5.261, 8.587, 12.479], [8.906, 1.31, 20.247], [1.35, 9.538, 14.382], [0.417, 3.002, 16.546], [4.438, 9.512, 15.447], [0.237, 0.382, 15.1], [6.962, 0.339, 15.49], [1.379, 7.975, 15.951], [8.756, 8.709, 15.466], [5.041, 0.861, 17.264], [4.39, 10.191, 18.307], [0.365, 2.093, 18.105], [4.981, 9.254, 19.71], [9.911, 0.487, 13.505], [7.88, 5.97, 14.512], [8.988, 6.982, 15.423], [3.333, 8.459, 12.911], [5.343, 4.42, 17.348], [9.367, 0.771, 16.19], [7.738, 2.247, 16.055], [1.05, 1.97, 15.285], [1.543, 8.982, 19.7], [9.26, 3.671, 16.643], [1.886, 3.824, 19.903]]}, "structure_after_r2SCAN": {"cell_angstrom": [10.5, 10.5, 29.0], "elements": "O Si Si Si O O O Si O O O Si Si O Si O Si Si Si O Si O O Si O O O Si Si O O O O O Si O O Si O O Si O O O O Si O O Si O O O O Si O Si O O O Si Si O O Si O O O O O O O O O O O O O O O Hf O O O Hf O O O Hf O O Hf O Hf O O O O Hf O O O Hf O O Hf O O Hf Hf Hf O O O Hf O Hf O O O O O Hf Hf Hf Hf O O O Hf Hf O O Hf O O O Hf Hf Hf O Hf O O O Zr O O Ge O Ge O Zr O O Ge O O O O Ge O Zr O Zr O O O O", "tags": "001111000001101110010001101001100011101001111100110101001111100011011110122121111112121212212111211222211221211221212212121221111222122211212221111111111111111111111111", "positions_angstrom": [[3.377, 3.662, 5.814], [4.443, 4.417, 6.798], [6.956, 6.331, 8.954], [4.076, 0.906, 12.244], [1.542, 3.897, 16.56], [6.768, 6.994, 12.078], [4.053, 10.207, 8.263], [3.452, 9.07, 7.26], [10.32, 10.194, 5.628], [0.429, 7.787, 6.911], [9.6, 4.135, 7.126], [2.158, 9.268, 12.866], [4.883, 10.273, 9.69], [0.727, 4.237, 5.17], [4.584, 3.799, 12.564], [4.169, 0.912, 10.643], [0.477, 7.522, 11.202], [1.226, 7.245, 8.259], [0.24, 4.218, 8.244], [3.3, 4.774, 12.764], [5.361, 7.169, 6.742], [0.87, 9.965, 8.083], [9.397, 2.346, 5.137], [8.023, 7.624, 11.317], [0.691, 1.395, 9.931], [4.699, 8.564, 6.356], [8.047, 1.173, 11.6], [9.644, 3.925, 5.539], [10.428, 0.563, 8.758], [1.134, 8.897, 11.708], [9.077, 10.443, 9.442], [4.219, 6.012, 6.675], [7.773, 5.666, 7.77], [6.551, 6.678, 5.75], [0.412, 2.789, 10.734], [4.801, 3.529, 10.98], [10.132, 3.735, 9.653], [0.819, 9.331, 6.582], [5.23, -0.028, 12.966], [2.749, 7.837, 8.098], [1.814, 3.294, 6.017], [8.066, 7.074, 9.812], [4.288, 2.283, 13.107], [2.651, 0.31, 12.724], [5.841, 4.513, 13.267], [2.373, 5.061, 11.452], [6.019, 4.172, 6.405], [0.948, 5.666, 8.356], [7.807, 0.069, 10.444], [6.451, 0.261, 9.557], [9.992, 1.498, 7.504], [9.509, 7.4, 11.88], [1.41, 1.772, 5.606], [4.59, 4.577, 9.76], [2.364, 9.515, 6.132], [7.235, 5.285, 6.26], [1.271, 6.194, 11.679], [1.774, 3.601, 11.062], [0.491, 7.734, 9.614], [9.073, 1.537, 12.838], [6.336, 5.696, 14.244], [4.112, 3.984, 8.323], [5.928, 7.349, 8.27], [10.37, 1.303, 5.923], [6.046, 5.257, 9.715], [10.11, 2.579, 12.107], [1.483, 3.366, 7.615], [7.611, 9.204, 11.33], [4.874, 8.913, 10.565], [8.29, 2.205, 14.083], [3.392, 5.56, 10.272], [8.346, 4.826, 5.144], [3.547, 8.315, 17.596], [3.396, 4.812, 21.902], [10.394, -0.439, 21.899], [10.442, 4.658, 18.826], [6.894, 7.34, 21.712], [5.198, 1.202, 19.965], [7.597, 0.597, 17.855], [3.362, 7.31, 19.49], [6.569, 5.416, 18.318], [1.796, 6.065, 20.042], [3.052, 6.711, 15.348], [10.396, 3.338, 23.288], [5.687, 7.198, 14.222], [8.644, 2.045, 23.659], [1.169, 6.676, 17.654], [1.645, 0.675, 22.181], [5.717, 2.491, 15.72], [5.144, 7.297, 23.667], [3.396, 3.337, 23.284], [6.57, 8.109, 17.562], [5.147, 0.674, 22.182], [8.92, 6.223, 17.035], [3.782, 3.199, 18.166], [0.199, 6.463, 14.848], [3.394, 2.086, 21.698], [8.117, 9.347, 16.951], [3.81, 5.816, 17.916], [1.649, 4.485, 23.718], [3.395, -0.441, 21.896], [8.645, 5.93, 22.199], [1.644, 2.044, 23.652], [8.503, 3.34, 19.768], [2.058, 4.744, 18.245], [8.645, 9.741, 23.715], [10.396, 4.814, 21.906], [6.645, 7.12, 19.399], [10.394, 8.594, 23.294], [0.771, -0.38, 18.564], [5.031, 6.268, 20.145], [5.145, 2.043, 23.654], [10.388, 2.09, 21.7], [8.483, 4.625, 18.148], [5.146, 4.484, 23.717], [0.007, 7.06, 19.297], [10.386, 7.341, 21.713], [8.642, 7.298, 23.674], [7.008, 3.062, 17.79], [6.894, 2.088, 21.699], [5.64, 5.391, 15.735], [8.644, 0.677, 22.184], [7.209, 1.735, 19.471], [5.147, 5.926, 22.195], [6.896, 3.336, 23.287], [9.574, 8.8, 18.458], [2.883, 0.183, 18.536], [0.973, 9.584, 16.625], [4.697, 7.35, 16.103], [3.395, 8.593, 23.291], [6.897, 4.813, 21.904], [1.646, 9.74, 23.712], [10.451, 2.668, 19.789], [5.144, 9.739, 23.713], [1.642, 7.298, 23.666], [8.647, 4.486, 23.719], [5.119, 0.476, 15.182], [3.259, 1.877, 19.596], [6.895, 8.592, 23.293], [1.364, 0.953, 20.145], [1.645, 5.927, 22.196], [6.896, -0.441, 21.899], [3.393, 7.337, 21.71], [8.559, 6.357, 19.829], [5.316, 8.438, 12.466], [8.879, 0.86, 20.102], [1.343, 9.207, 14.292], [0.414, 2.609, 16.443], [4.44, 9.157, 15.292], [0.206, 0.013, 14.994], [6.943, -0.022, 15.39], [1.451, 7.611, 15.851], [8.783, 8.352, 15.341], [5.025, 0.462, 17.192], [4.37, 9.781, 18.224], [0.378, 1.7, 17.996], [4.97, 8.805, 19.596], [9.909, 0.248, 13.392], [7.941, 5.655, 14.4], [9.054, 6.629, 15.334], [3.383, 8.228, 12.83], [5.315, 4.046, 17.217], [9.347, 0.388, 16.098], [7.73, 1.874, 15.995], [1.049, 1.579, 15.192], [1.502, 8.541, 19.559], [9.259, 3.279, 16.577], [1.874, 3.398, 19.788]]}, "run_times": ["melt and quench of 2 cells with the learned potential PET-MAD, 64 runs (168 atoms): 2,109 to 6,136 s each on 4 vCPUs (AMD EPYC, Intel Xeon).", "r²SCAN relaxation, 128 runs (168 atoms): 109 to 1,569 s each on 16 vCPUs (AMD EPYC, Intel Xeon).", "HSE06 single point, 4 runs (168 atoms): 424 to 1,477 s each on 16 vCPUs (AMD EPYC, Intel Xeon)."]}